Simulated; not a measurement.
{"formula": "Rb2Nb3Cl9", "space_group": "C2/m", "property": "phonon spectrum", "method": {"name": "harmonic phonons by finite displacements in r²SCAN+rVV10", "program": "The DFT code for the forces and phonopy 4.13 for the interpolation, with our own scripts for the force constants and sums", "known_error": "In our tests of r²SCAN on insulators without moments, the highest optical frequency at Γ, without any longitudinal shift, was typically 1.3% from the measured one (91 crystals) and the entropy at 298 K 1.2% (62), with nine in ten within about 6 and 4%, but one soft polar mode was 30% too low."}, "notes": ["The force constants are from frozen waves at 6 distinct wavevectors, on a superlattice that is at least 19 Å across.", "The LO–TO splitting is from Born charges and ε∞ found by perturbation theory with r²SCAN.", "The sums over the modes are given whether or not the crystal survives to each temperature, and leave out anharmonicity and thermal expansion.", "An instability between the calculated wavevectors could be missed, as could a weak one to a uniform strain.", "The Debye temperature is that of a Debye spectrum with the same mean frequency, and can lie far from the usual one, which rests on the sound waves.", "The dispersion's lines are in the reciprocal axes of the conventional cell, and run from Γ up to the wave that doubles the primitive cell. A point with * is interpolated, which is least sure for the lowest branches, and can make a real mode imaginary. At ζ = 0 the longitudinal modes have their shift for that direction.", "Wavevectors q are in the reciprocal axes of the conventional cell. After ≡ comes the shortest equivalent one.", "The remaining notes are on the crystal's structure and ground state.", "The gap of a halide in r²SCAN+rVV10 is typically 25 to 35% too narrow, by our tests."], "caution": "Some of these results are doubtful; see the notes after them.", "values": {"has_imaginary_modes": null, "highest_frequency_cm-1": 359, "optical_frequencies_at_gamma_cm-1": [34, 44, 54, 54, 57, 58, 59, 61, 62, 67, 70, 81, 81, 82, 84, 103, 104, 106, 117, 118, 125, 126, 130, 133, 139, 140, 141, 142, 143, 143, 146, 146, 148, 150, 161, 162, 164, 165, 167, 167, 167, 180, 181, 184, 188, 188, 192, 198, 204, 204, 213, 222, 226, 231, 238, 239, 244, 246, 247, 249, 256, 261, 270, 276, 277, 277, 278, 278, 283, 293, 300, 310, 320, 323, 324, 333, 334, 344, 350, 354, 358], "frequencies_at_zone_boundary_cm-1": {"q = (1/2, 1/2, 1/2)": [12, 22, 29, 32, 36, 44, 54, 54, 55, 58, 60, 68, 75, 76, 78, 80, 81, 88, 103, 106, 108, 111, 118, 125, 130, 132, 134, 140, 140, 140, 141, 143, 145, 145, 147, 148, 149, 160, 162, 162, 164, 165, 167, 168, 180, 181, 182, 186, 189, 194, 198, 204, 206, 211, 221, 226, 235, 239, 242, 244, 246, 247, 249, 258, 261, 274, 276, 277, 278, 278, 278, 287, 295, 302, 310, 318, 322, 328, 333, 343, 344, 350, 354, 359], "q = (0, 0, 1/2)": [12, 19, 22, 28, 46, 48, 53, 54, 57, 58, 59, 69, 69, 74, 82, 82, 83, 87, 103, 106, 109, 112, 120, 127, 128, 131, 137, 140, 140, 140, 142, 142, 144, 145, 146, 148, 149, 158, 162, 162, 164, 164, 165, 167, 182, 183, 184, 187, 188, 193, 200, 203, 204, 212, 225, 226, 229, 238, 243, 245, 246, 248, 249, 256, 262, 272, 276, 276, 278, 279, 280, 288, 289, 301, 317, 320, 323, 326, 331, 340, 344, 350, 356, 358], "q = (1, 0, 0) ≡ (0, 1, 0)": [17, 23, 26, 30, 35, 45, 54, 54, 58, 58, 61, 70, 74, 75, 77, 81, 87, 89, 100, 105, 106, 114, 117, 124, 128, 132, 134, 137, 140, 141, 141, 143, 144, 145, 145, 148, 150, 161, 162, 164, 166, 166, 168, 168, 179, 181, 184, 187, 188, 193, 199, 204, 206, 214, 220, 226, 233, 238, 242, 245, 246, 248, 249, 257, 260, 270, 276, 277, 278, 278, 281, 283, 298, 300, 309, 315, 324, 329, 334, 342, 347, 349, 354, 358], "q = (1/2, 1/2, 0)": [20, 22, 28, 41, 42, 46, 50, 54, 56, 58, 63, 67, 71, 74, 78, 80, 83, 86, 101, 102, 106, 117, 120, 124, 131, 132, 134, 138, 140, 142, 143, 143, 145, 146, 147, 148, 148, 160, 160, 161, 163, 164, 166, 167, 179, 183, 184, 187, 189, 195, 199, 204, 204, 213, 226, 229, 231, 237, 241, 245, 246, 248, 249, 254, 262, 270, 276, 276, 278, 279, 280, 284, 292, 302, 316, 319, 323, 331, 334, 339, 341, 348, 356, 357], "q = (1, 0, 1/2) ≡ (0, 1, 1/2)": [22, 29, 30, 33, 41, 44, 53, 54, 56, 57, 58, 61, 71, 77, 82, 82, 86, 91, 103, 106, 109, 112, 118, 124, 128, 131, 135, 140, 140, 141, 142, 143, 144, 145, 145, 149, 149, 156, 162, 164, 164, 165, 166, 167, 181, 182, 184, 186, 187, 194, 198, 203, 203, 212, 226, 231, 232, 237, 240, 244, 245, 248, 249, 254, 262, 272, 276, 277, 278, 278, 280, 286, 293, 303, 315, 317, 327, 328, 336, 339, 341, 347, 356, 357]}, "dispersion_cm-1": {"(ζ, 0, 0)": {"ζ = 0": [0, 0, 0, 34, 44, 54, 54, 57, 58, 59, 62, 64, 67, 70, 81, 82, 84, 86, 103, 104, 107, 117, 118, 125, 126, 131, 133, 139, 140, 141, 142, 143, 143, 146, 146, 148, 150, 161, 162, 164, 165, 167, 167, 168, 180, 182, 184, 188, 188, 192, 201, 204, 204, 214, 222, 226, 231, 239, 241, 246, 247, 247, 249, 256, 261, 270, 276, 277, 278, 278, 281, 286, 293, 300, 311, 320, 324, 333, 334, 336, 344, 351, 354, 358], "ζ = 1/2*": [19, 26, 26, 39, 43, 44, 46, 55, 57, 62, 64, 69, 69, 73, 77, 81, 82, 87, 101, 103, 106, 117, 120, 124, 132, 132, 134, 138, 141, 142, 143, 144, 145, 146, 147, 148, 148, 160, 160, 161, 163, 164, 166, 166, 179, 183, 184, 187, 189, 195, 199, 203, 205, 213, 226, 228, 231, 238, 241, 245, 246, 248, 249, 254, 262, 270, 276, 277, 278, 279, 281, 285, 291, 301, 317, 319, 325, 330, 334, 335, 344, 348, 355, 357], "ζ = 1": [17, 23, 26, 30, 35, 45, 54, 54, 58, 58, 61, 70, 74, 75, 77, 81, 87, 89, 100, 105, 106, 114, 117, 124, 128, 132, 134, 137, 140, 141, 141, 143, 144, 145, 145, 148, 150, 161, 162, 164, 166, 166, 168, 168, 179, 181, 184, 187, 188, 193, 199, 204, 206, 214, 220, 226, 233, 238, 242, 245, 246, 248, 249, 257, 260, 270, 276, 277, 278, 278, 281, 283, 298, 300, 309, 315, 324, 329, 334, 342, 347, 349, 354, 358]}, "(0, ζ, 0)": {"ζ = 0": [0, 0, 0, 34, 44, 54, 55, 57, 58, 59, 61, 67, 67, 70, 81, 81, 82, 86, 103, 104, 107, 117, 118, 125, 126, 130, 133, 139, 140, 141, 142, 143, 143, 146, 146, 148, 150, 161, 162, 164, 167, 167, 167, 167, 181, 181, 184, 188, 189, 192, 198, 204, 206, 213, 222, 226, 231, 238, 242, 244, 247, 248, 249, 256, 261, 270, 276, 277, 278, 278, 283, 283, 293, 300, 310, 323, 324, 325, 334, 342, 344, 351, 354, 358], "ζ = 1/2*": [8, 13, 23, 32, 44, 45, 54, 54, 57, 58, 64, 69, 70, 75, 78, 79, 87, 87, 102, 105, 106, 115, 118, 124, 126, 131, 133, 138, 141, 141, 142, 142, 143, 145, 145, 148, 150, 161, 162, 164, 166, 166, 167, 168, 180, 181, 184, 187, 189, 192, 198, 204, 207, 213, 221, 226, 232, 239, 242, 245, 247, 247, 249, 257, 261, 270, 276, 277, 278, 278, 282, 283, 295, 300, 310, 319, 324, 327, 334, 341, 347, 350, 354, 357], "ζ = 1": [17, 23, 26, 30, 35, 45, 54, 54, 58, 58, 61, 70, 74, 75, 77, 81, 87, 89, 100, 105, 106, 114, 117, 124, 128, 132, 134, 137, 140, 141, 141, 143, 144, 145, 145, 148, 150, 161, 162, 164, 166, 166, 168, 168, 179, 181, 184, 187, 188, 193, 199, 204, 206, 214, 220, 226, 233, 238, 242, 245, 246, 248, 249, 257, 260, 270, 276, 277, 278, 278, 281, 283, 298, 300, 309, 315, 324, 329, 334, 342, 347, 349, 354, 358]}, "(0, 0, ζ)": {"ζ = 0": [0, 0, 0, 34, 44, 54, 54, 57, 58, 59, 62, 67, 69, 70, 81, 82, 82, 84, 103, 104, 107, 117, 118, 125, 126, 132, 133, 139, 140, 141, 142, 143, 144, 146, 146, 148, 150, 161, 162, 164, 165, 167, 167, 167, 180, 181, 184, 188, 188, 192, 200, 204, 204, 214, 222, 226, 231, 239, 240, 246, 247, 248, 249, 256, 261, 270, 276, 277, 278, 278, 278, 289, 293, 300, 311, 320, 324, 324, 333, 343, 344, 351, 354, 358], "ζ = 1/4*": [7, 11, 29, 35, 36, 46, 54, 55, 58, 58, 61, 66, 72, 73, 82, 82, 82, 85, 103, 106, 107, 115, 119, 125, 128, 130, 136, 139, 140, 141, 142, 143, 143, 146, 146, 148, 150, 160, 162, 164, 164, 165, 166, 167, 181, 182, 184, 188, 188, 192, 201, 202, 204, 213, 223, 226, 230, 239, 242, 246, 246, 247, 249, 256, 262, 271, 276, 276, 278, 279, 279, 289, 291, 301, 314, 320, 324, 325, 332, 342, 344, 350, 355, 358], "ζ = 1/2": [12, 19, 22, 28, 46, 48, 53, 54, 57, 58, 59, 69, 69, 74, 82, 82, 83, 87, 103, 106, 109, 112, 120, 127, 128, 131, 137, 140, 140, 140, 142, 142, 144, 145, 146, 148, 149, 158, 162, 162, 164, 164, 165, 167, 182, 183, 184, 187, 188, 193, 200, 203, 204, 212, 225, 226, 229, 238, 243, 245, 246, 248, 249, 256, 262, 272, 276, 276, 278, 279, 280, 288, 289, 301, 317, 320, 323, 326, 331, 340, 344, 350, 356, 358]}}, "density_of_states": {"bin_width_cm-1": 20, "percent_of_modes": [1, 4, 6, 6, 4, 6, 6, 11, 8, 8, 4, 5, 7, 8, 3, 3, 5, 5]}, "mean_frequency_cm-1": 181, "mean_frequency_by_element_cm-1": {"Rb": 73, "Nb": 214, "Cl": 194}, "debye_temperature_of_the_mean_frequency_K": 346, "widest_gap_cm-1": 11, "branch_groups": [{"branches": 18, "range_cm-1": [0, 91], "kinetic_energy_percent": {"Rb": 59, "Cl": 29, "Nb": 12}}, {"branches": 26, "range_cm-1": [100, 168], "kinetic_energy_percent": {"Cl": 78, "Nb": 18}}, {"branches": 21, "range_cm-1": [179, 262], "kinetic_energy_percent": {"Cl": 76, "Nb": 23}}, {"branches": 9, "range_cm-1": [270, 303], "kinetic_energy_percent": {"Cl": 73, "Nb": 27}}, {"branches": 10, "range_cm-1": [309, 359], "kinetic_energy_percent": {"Cl": 61, "Nb": 39}}], "zero_point_energy_meV_per_atom": 33.6, "vibrational_free_energy_meV_per_atom": {"50 K": 33, "100 K": 28, "200 K": 8, "298 K": -22, "600 K": -157, "1000 K": -396}, "vibrational_entropy_J_per_K_mol_atoms": {"50 K": 4.8, "100 K": 12.4, "200 K": 25.1, "298 K": 34.0, "600 K": 50.7, "1000 K": 63.3}, "isochoric_heat_capacity_J_per_K_mol_atoms": {"50 K": 7.2, "100 K": 14.8, "200 K": 21.2, "298 K": 23.1, "600 K": 24.5, "1000 K": 24.8}, "isochoric_specific_heat_at_298_K_J_per_g_K": 0.421, "mean_on_site_force_constant_N_per_m": {"Rb": 32, "Nb": 299, "Cl": 93}, "rms_displacement_along_one_axis_at_298_K_Å": null, "rms_displacement_along_one_axis_at_0_K_Å": null, "rms_displacement_by_axis_at_298_K_Å": null}, "structure": {"cell": {"a": 10.658, "b": 16.055, "c": 9.654, "beta": 117.75}, "sites": [["Rb", "8j", 0.0988, 0.1551, 0.322], ["Nb", "4i", 0.3973, 0, 0.1376], ["Nb", "8j", 0.1367, 0.4091, 0.1413], ["Cl", "4g", 0, 0.2849, 0], ["Cl", "4i", 0.1738, 0, 0.6653], ["Cl", "4i", 0.2683, 0, 0.3039], ["Cl", "8j", 0.0399, 0.3918, 0.3262], ["Cl", "8j", 0.1914, 0.2056, 0.681], ["Cl", "8j", 0.218, 0.1083, 0.9953]], "relaxed_in": "r²SCAN+rVV10", "starting_structure": "a calculated one from the Materials Project"}, "ground_state": {"method": "r²SCAN+rVV10", "program": "dft", "energy_above_hull_meV_per_atom": 0, "magnetic_order": "none"}, "notes_on_the_results": {"notes": ["The optical frequencies at Γ are without the shift of the longitudinal modes, which takes none above the highest.", "The zone's boundary is listed only where a wave doubles the cell. The softest mode there has 47% of its kinetic energy on Cl, 41% on Rb and 12% on Nb. Cl moves furthest.", "A mode at Γ or on the zone's boundary is too soft, beside the calculation's noise, to be sure of its frequency or that it's real, so the displacements are unsettled and may be far off, and the sums at 50 to 200 K are less sure than the rest."]}, "run_times": {"this_property": ["r²SCAN+rVV10 single point, 200 runs: from 21 s to 1.8 min (both of those: 28 atoms, 32 k-points) on 16 vCPUs (Intel Xeon), summing to 3.0 h.", "r²SCAN DFPT permittivity and Born charges with their ground state (28 atoms, 36 k-points, further k-points of its own for the field's response): 45 s on 16 vCPUs (Intel Xeon).", "phonopy, phonon spectrum and thermal properties from given force constants (28 atoms): 14 s on 4 vCPUs (Intel Xeon).", "phonopy, phonon density of states from given force constants (28 atoms): 3 s on 4 vCPUs (Intel Xeon).", "phonopy, phonon dispersion from given force constants (28 atoms): 2 s on 4 vCPUs (Intel Xeon).", "Together these used 48 vCPU-hours."]}}